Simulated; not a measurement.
{"formula": "Ti2Fe5GaB2", "space_group": "P4/mbm", "property": "Bader charges", "method": {"name": "r²SCAN, with Bader's analysis of the density", "program": "our DFT code", "known_error": "In our tests on over 100 crystals, our DFT code's and VASP's mean charges of an element differed by 0.01 e in the median, and by about 0.3 e at most, in perchlorates, where our DFT code's match a calculation with all the electrons."}, "notes": ["Sites are numbered by element in the order of the structure's list, and are given only where an element's atoms differ by 0.05 e or more.", "A Bader charge is not an oxidation state: in a salt it's usually smaller, and in an alloy it also counts how the atoms share the space.", "Our own script averages the atoms' charges, and gives any maximum of the density on a bond between two like atoms of a non-metal or metalloid to those atoms.", "Electrons between the atoms, as in an electride, count as an atom's unless the density has a maximum there.", "The remaining notes are on the crystal's structure and ground state.", "r²SCAN puts the magnetic metals Cr, Fe and Co too low in energy beside many of their compounds, so one that has been made can seem unstable, most of all where that element is among its competing phases.", "r²SCAN can give a metal moments that are too large, or that the real one lacks, and can choose the wrong order."], "caution": "The crystal's structure or ground state is in some doubt; see the notes after the results.", "values": {"mean_charges_e": {"Ti": 1.45, "Fe": -0.22, "Ga": -0.14, "B": -0.83}, "charges_of_unlike_sites_e": {"Fe1": -0.18, "Fe2": -0.23}, "mean_basin_volumes_Å3": {"Ti": 9.2, "Fe": 11.8, "Ga": 13.1, "B": 8.7}}, "structure": {"cell": {"a": 8.416, "c": 3.047}, "sites": [["Ti", "4g", 0.1746, 0.6746, 0], ["Fe", "2c", 0, 0.5, 0.5], ["Fe", "8j", 0.0689, 0.2185, 0.5], ["Ga", "2a", 0, 0, 0], ["B", "4g", 0.3785, 0.8785, 0]], "relaxed_in": "r²SCAN", "starting_structure": "a calculated one from the Alexandria database"}, "ground_state": {"method": "r²SCAN", "program": "our DFT code", "energy_above_hull_meV_per_atom": 156, "magnetic_order": "ferrimagnetic", "kind_of_order_is_decided_in_this_method": false}, "notes_on_the_results": {"notes": ["The remaining notes are on the crystal's structure and ground state.", "The magnetic order is undecided, since the lowest states are too close to rank with confidence."]}, "run_times": {"this_property": ["Our DFT code, r²SCAN single point with Bader charges (20 atoms, 400 k-points, spin-polarised): 47 s on 16 vCPUs (AMD EPYC)."]}}